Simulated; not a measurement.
{"formula": "Y6Ru2Bi", "space_group": "Immm", "property": "electric field gradients and quadrupole couplings", "method": {"name": "r²SCAN", "program": "dft", "known_error": "In our tests on 74 crystals, none a known magnet or with a U, 83 quadrupole couplings lay typically 10% from the measured ones, but small ones can be far off, and in four salts with nearly degenerate d orbitals Fe's Mössbauer splittings were mostly 1.6 to 3 times too large."}, "notes": ["The gradients are for atoms at rest. Vzz is the tensor's principal value of largest size. A coupling is the size of eQVzz/h, for the isotope's tabulated quadrupole moment Q (Stone, IAEA, INDC(NDS)-0833, 2021, and for Bi arXiv:2503.19488). A site's number counts its element's sites in the structure's order. The gradients are calculated with harder PAW data than usual, which can change the gradients at elements other than Bi by about a tenth.", "Spin–orbit coupling is left out, which can move the gradients at and beside Bi. In our tests it moved some heavy elements' by next to nothing, and Bi's in Bi₂Se₃ by over half.", "The gradients are those of the magnetic state, whose order, uneven filling of the orbitals or slight distortion can give a site a gradient or an asymmetry that the structure's symmetry forbids. Where it makes a site's atoms differ, the largest is given. An NQR line leaves out the hyperfine field of that order, which would split it."], "caution": "The crystal's structure or ground state is in some doubt; see the notes after the results.", "structure": {"cell": {"a": 9.557, "b": 9.797, "c": 10.304}, "sites": [["Y", "8l", 0, 0.288, 0.2369], ["Y", "8m", 0.1827, 0, 0.1711], ["Y", "8n", 0.285, 0.3183, 0], ["Ru", "4g", 0, 0.1681, 0], ["Ru", "4i", 0, 0, 0.3777], ["Bi", "2b", 0, 0.5, 0.5], ["Bi", "2d", 0.5, 0, 0.5]], "relaxed_in": "r²SCAN", "starting_structure": "a calculated one from the Alexandria database"}, "values": {"sites": {"Y1": {"Vzz_1e21_V_per_m2": -3.21, "asymmetry": 0.59}, "Y2": {"Vzz_1e21_V_per_m2": 1.35, "asymmetry": 0.32}, "Y3": {"Vzz_1e21_V_per_m2": -11.6, "asymmetry": 0.45}, "Ru1": {"Vzz_1e21_V_per_m2": 16.4, "asymmetry": 0.35, "isotope": "101Ru", "quadrupole_coupling_size_MHz": 182, "highest_NQR_line_MHz": 53.3}, "Ru2": {"Vzz_1e21_V_per_m2": -8.72, "asymmetry": 0.1, "isotope": "101Ru", "quadrupole_coupling_size_MHz": 97.0, "highest_NQR_line_MHz": 29.0}, "Bi1": {"Vzz_1e21_V_per_m2": 10.2, "asymmetry": 0.39, "Vzz_axis": "along b", "isotope": "209Bi", "quadrupole_coupling_size_MHz": 104, "highest_NQR_line_MHz": 17.1}, "Bi2": {"Vzz_1e21_V_per_m2": 22.0, "asymmetry": 0.57, "Vzz_axis": "along b (towards a neighbouring Ru)", "isotope": "209Bi", "quadrupole_coupling_size_MHz": 225, "highest_NQR_line_MHz": 36.4}}}, "ground_state": {"method": "r²SCAN", "program": "dft", "energy_above_hull_meV_per_atom": 56, "magnetic_order": "ferromagnetic", "kind_of_order_is_decided_in_this_method": false}, "notes_on_the_results": {"notes": ["By Löwdin's projections, Bi1's p orbital along the axis of Vzz holds 1.27 electrons, and the two across it 1.31 each on average; Bi2's p orbital along the axis of Vzz holds 1.17 electrons, and the two across it 1.28 each on average. These counts move charge from anions to cations, so they compare only between sites with like neighbours, and to about 0.03 electron. In our tests an imbalance of under 0.2 electron followed the gradient poorly.", "At Y1, Y2, Y3, Ru1 and Ru2, a coarser mesh of k-points may change the gradient by up to a quarter, or by 0.04 × 10²¹ V/m² where it is small.", "The remaining notes are on the crystal's structure and ground state.", "The magnetic order is undecided, since no order with opposed spins was tried. DFT often gives a metal weak moments that the real one lacks, so this one's may not be real."]}, "run_times": {"this_property": ["r²SCAN single point with electric field gradients, 2 runs (18 atoms, spin-polarised, 800 eV cutoff): 3.7 min (192 k-points) and 11 min (500 k-points) on 16 vCPUs (Intel Xeon).", "r²SCAN single point (18 atoms, 192 k-points, spin-polarised): 74 s on 16 vCPUs (Intel Xeon).", "Together these used 4.2 vCPU-hours."]}}